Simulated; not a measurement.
{"material": "In₀.₀₆₂₅Al₀.₁₂₅Ga₀.₈₁₂₅N/In₀.₁₈₇₅Al₀.₈₁₂₅N on GaN(0001)", "family": "junctions of wurtzite nitrides and oxides", "design": {"substrate": "GaN", "face": "0001", "first": "In0.0625Al0.125Ga0.8125N", "second": "In0.1875Al0.8125N"}, "junction": "In₀.₀₆₂₅Al₀.₁₂₅Ga₀.₈₁₂₅N/In₀.₁₈₇₅Al₀.₈₁₂₅N on GaN(0001)", "substrate": "GaN", "face": "0001", "method": "VASP 6.6.1, with our DFT code for larger cells. Each layer is strained to the substrate's lattice and relaxed in r²SCAN+rVV10. Its band edges are HSE06's, plus the shift that spin–orbit coupling gives the valence edge in r²SCAN. A superlattice of the two, relaxed in r²SCAN, lines them up. An alloy's conduction edge is the centre of its lowest unfolded valley. For the second layer, our DFT code then relaxed the small cell and several random ones of 256 atoms in r²SCAN+rVV10, under the same strain, and calculated their levels in HSE06. The random cells' mean edges take the place of the small cell's. They are lined up with that cell by the mean potential at their atoms. The two programs' energies are matched at the small cell's highest filled and lowest empty levels, and our DFT code's unfolded weights are scaled to match VASP's in the small cell. The superlattice, the spin–orbit shift and the structures that are shown are the small cell's.", "check_against_measurements": {"summary": "Against ten measured wurtzite junctions, all with GaN or ZnO as one side, changes in the barrier for holes were worse than predicting none. That comes from ScAlN on GaN, which missed a second-hand value (Jin et al., 2020, as quoted by Lonergan et al., 2026) by 0.79 eV. Our DFT code gives the same barrier within 0.01, and the cause is unchecked. Scandium was left out of these rules after that was seen. The other nine missed by 0.07 on average, where their measured barriers average only 0.11 and none is over 0.25, so they miss the bar too. Of four barriers for electrons, two came out at about half the measured value, and one at over twice it. Larger barriers are unchecked, and the gaps weren't scored.", "properties": {"barrier for electrons": {"bar": "missed, with only four measured junctions against the six needed, which were 0.18 eV off on barriers that average 0.33", "least_change_taken_as_resolved": "0.35 eV"}, "barrier for holes": {"bar": "missed, with an error in a change of 0.25 eV, or 0.09 without one junction with scandium, where predicting no change has 0.17 and the bar is half of that", "least_change_taken_as_resolved": "0.35 eV"}}, "failed": {"barrier for holes, counting one junction with scandium, which was then left out of the family": "an error in a change of 0.25 eV, against a bar of 0.09 and 0.17 for predicting no change"}}, "limits": "The atoms are at rest and the interfaces abrupt. Each layer is taken as coherent and uniform, whether or not it could be grown so. This method's gaps are mostly too small, by up to about 0.3 eV in cubic III–V compounds, 0.5 in cubic II–VI ones and 0.9 in ZnO, so it can close a narrow gap that is really open. On this polar face the layers' polarisation gives them fields. The barriers are the steps at the interfaces, without those. In the second layer, the small cell lines indium up in a chain, which tends to lift and split its top valence levels. That is why the edges are from larger cells. The splitting and the structures that are shown, the superlattice's too, have the chain, and aren't the random alloy's. The random cells' standard errors are only from the scatter between them, and their edges aren't known to have converged with their size. In the second layer, the highest level of some random cells is a tail state with little of Γ's weight, and their band itself lies lower. The alloy of the first layer has only its small cell. An alloy's small cell can split its top valence bands without any strain, which lifts its valence edge. The small cell also mixes the valleys, so the conduction edge can lie 0.3 eV or more above the cell's lowest level, and is then uncertain by about 0.1. The line-up is the mean over two cuts of the alloy's cell, of which the first is shown. The check against measurements was made without the larger cells, so it doesn't test that step.", "definition": "A barrier is the step in energy that a carrier meets in passing from the first layer into the second, as the mean of the superlattice's two interfaces. For electrons it is the second layer's conduction edge less the first's, and for holes the first layer's valence edge less the second's.", "barriers_eV": {"HSE06": {"electrons": 0.352, "holes": 0.39}, "HSE06 with spin–orbit coupling": {"electrons": 0.352, "holes": 0.392}}, "alignment_as_calculated": "of type I, with both carriers in the first layer", "fields_along_0001_in_the_superlattices_layers_MV_per_cm": [-1.9, 2.4], "first_layer": {"material": "In0.0625Al0.125Ga0.8125N", "cell": "one special quasirandom structure of 32 atoms", "unstrained_a_by_Vegards_law_A": 3.194, "mean_strain_in_plane_percent": -0.38, "strain_along_growth_axis_percent": 0.31, "mean_tensile_stress_in_plane_GPa": -1.6, "mean_bond_lengths_A": {"Al–N": 1.896, "Ga–N": 1.948, "In–N": 2.091}, "band_gap_eV": {"HSE06": 3.161, "HSE06 with spin–orbit coupling": 3.163}, "HSE06_valleys_above_conduction_edge_eV": {"Γ": [0.0], "U": [2.12, 2.12, 2.12], "K": [2.96], "M": [3.13, 3.1, 3.08]}, "r2SCAN_splitting_of_top_two_valence_bands_by_strain_and_the_cells_low_symmetry_eV": 0.028, "structure_before_relaxing": {"cell_A": [[6.364, 0.0, 0.0], [-3.182, 5.511, 0.0], [0.0, 0.0, 10.399]], "symbols": ["Al", "N", "Ga", "N", "Ga", "N", "Ga", "N", "Ga", "N", "Al", "N", "Ga", "N", "Ga", "N", "Ga", "N", "Ga", "N", "Ga", "N", "Ga", "N", "Ga", "N", "Ga", "N", "In", "N", "Ga", "N"], "positions_A": [[0.0, 1.837, 1.3], [0.0, 1.837, 3.25], [1.591, 0.919, 3.9], [1.591, 0.919, 0.65], [0.0, 1.837, 6.5], [0.0, 1.837, 8.45], [1.591, 0.919, 9.1], [1.591, 0.919, 5.85], [-1.591, 4.593, 1.3], [-1.591, 4.593, 3.25], [0.0, 3.674, 3.9], [0.0, 3.674, 0.65], [-1.591, 4.593, 6.5], [-1.591, 4.593, 8.45], [0.0, 3.674, 9.1], [0.0, 3.674, 5.85], [3.182, 1.837, 1.3], [3.182, 1.837, 3.25], [4.773, 0.919, 3.9], [4.773, 0.919, 0.65], [3.182, 1.837, 6.5], [3.182, 1.837, 8.45], [4.773, 0.919, 9.1], [4.773, 0.919, 5.85], [1.591, 4.593, 1.3], [1.591, 4.593, 3.25], [3.182, 3.674, 3.9], [3.182, 3.674, 0.65], [1.591, 4.593, 6.5], [1.591, 4.593, 8.45], [3.182, 3.674, 9.1], [3.182, 3.674, 5.85]]}, "structure_after_relaxing": {"cell_A": [[6.364, 0.0, 0.0], [-3.182, 5.511, 0.0], [0.0, 0.0, 10.408]], "symbols": ["Al", "N", "Ga", "N", "Ga", "N", "Ga", "N", "Ga", "N", "Al", "N", "Ga", "N", "Ga", "N", "Ga", "N", "Ga", "N", "Ga", "N", "Ga", "N", "Ga", "N", "Ga", "N", "In", "N", "Ga", "N"], "positions_A": [[0.005, 1.837, 1.309], [0.011, 1.872, 3.201], [1.584, 0.921, 3.892], [1.551, 0.938, 0.661], [-0.008, 1.85, 6.482], [-0.003, 1.843, 8.449], [1.587, 0.919, 9.103], [1.59, 0.919, 5.858], [-1.588, 4.602, 1.311], [-1.556, 4.585, 3.256], [-0.014, 3.659, 3.85], [-0.009, 3.629, 0.699], [-1.581, 4.579, 6.481], [-1.585, 4.589, 8.455], [-0.016, 3.662, 9.159], [-0.094, 3.616, 5.728], [3.173, 1.831, 1.3], [3.171, 1.831, 3.237], [4.781, 0.938, 3.855], [4.81, 0.946, 0.704], [3.191, 1.84, 6.494], [3.187, 1.836, 8.465], [4.779, 0.939, 9.157], [4.775, 1.026, 5.788], [1.588, 4.591, 1.307], [1.557, 4.573, 3.276], [3.197, 3.668, 3.866], [3.19, 3.672, 0.682], [1.578, 4.589, 6.516], [1.587, 4.594, 8.631], [3.199, 3.668, 9.145], [3.274, 3.621, 5.799]]}}, "second_layer": {"material": "In0.1875Al0.8125N", "cell": "one special quasirandom structure of 32 atoms, and 12 random cells of 256 for its edges", "unstrained_a_by_Vegards_law_A": 3.184, "mean_strain_in_plane_percent": -0.06, "strain_along_growth_axis_percent": 0.4, "mean_tensile_stress_in_plane_GPa": 0.3, "mean_bond_lengths_A": {"Al–N": 1.908, "In–N": 2.101}, "band_gap_eV": {"HSE06": 3.904, "HSE06 with spin–orbit coupling": 3.908}, "standard_errors_of_the_random_cells_mean_eV": {"valence_edge": 0.02, "conduction_edge": 0.005, "gap": 0.024}, "small_cells_HSE06_valleys_above_its_own_conduction_edge_eV": {"Γ": [0.0], "U": [1.66, 1.71, 1.66], "K": [2.11], "M": [2.46, 2.54, 2.46]}, "small_cells_r2SCAN_splitting_of_top_two_valence_bands_by_strain_and_its_low_symmetry_eV": 0.318, "small_cells_own_highest_level_above_the_valence_edge_eV": 0.244, "structure_before_relaxing": {"cell_A": [[6.364, 0.0, 0.0], [-3.182, 5.511, 0.0], [0.0, 0.0, 10.224]], "symbols": ["In", "N", "Al", "N", "Al", "N", "Al", "N", "Al", "N", "Al", "N", "Al", "N", "Al", "N", "In", "N", "Al", "N", "Al", "N", "Al", "N", "Al", "N", "In", "N", "Al", "N", "Al", "N"], "positions_A": [[0.0, 1.837, 1.278], [0.0, 1.837, 3.195], [1.591, 0.919, 3.834], [1.591, 0.919, 0.639], [0.0, 1.837, 6.39], [0.0, 1.837, 8.307], [1.591, 0.919, 8.946], [1.591, 0.919, 5.751], [-1.591, 4.593, 1.278], [-1.591, 4.593, 3.195], [0.0, 3.674, 3.834], [0.0, 3.674, 0.639], [-1.591, 4.593, 6.39], [-1.591, 4.593, 8.307], [0.0, 3.674, 8.946], [0.0, 3.674, 5.751], [3.182, 1.837, 1.278], [3.182, 1.837, 3.195], [4.773, 0.919, 3.834], [4.773, 0.919, 0.639], [3.182, 1.837, 6.39], [3.182, 1.837, 8.307], [4.773, 0.919, 8.946], [4.773, 0.919, 5.751], [1.591, 4.593, 1.278], [1.591, 4.593, 3.195], [3.182, 3.674, 3.834], [3.182, 3.674, 0.639], [1.591, 4.593, 6.39], [1.591, 4.593, 8.307], [3.182, 3.674, 8.946], [3.182, 3.674, 5.751]]}, "structure_after_relaxing": {"cell_A": [[6.364, 0.0, 0.0], [-3.182, 5.511, 0.0], [0.0, 0.0, 10.261]], "symbols": ["In", "N", "Al", "N", "Al", "N", "Al", "N", "Al", "N", "Al", "N", "Al", "N", "Al", "N", "In", "N", "Al", "N", "Al", "N", "Al", "N", "Al", "N", "In", "N", "Al", "N", "Al", "N"], "positions_A": [[-0.0, 1.834, 1.306], [-0.0, 1.836, 3.461], [1.603, 0.891, 3.937], [1.574, 0.777, 0.466], [-0.0, 1.843, 6.389], [-0.0, 1.852, 8.305], [1.583, 0.904, 8.876], [1.594, 0.895, 5.847], [-1.572, 4.61, 1.198], [-1.461, 4.681, 3.131], [0.0, 3.717, 3.866], [0.0, 3.8, 0.558], [-1.576, 4.587, 6.458], [-1.58, 4.581, 8.331], [0.0, 3.685, 8.922], [-0.0, 3.694, 5.791], [3.182, 1.816, 1.251], [3.182, 1.692, 3.383], [4.761, 0.891, 3.937], [4.79, 0.777, 0.466], [3.182, 1.82, 6.452], [3.182, 1.837, 8.354], [4.781, 0.904, 8.876], [4.77, 0.895, 5.847], [1.572, 4.61, 1.198], [1.461, 4.681, 3.131], [3.182, 3.719, 3.877], [3.182, 3.816, 0.589], [1.576, 4.587, 6.458], [1.58, 4.581, 8.331], [3.182, 3.694, 8.915], [3.182, 3.674, 6.004]]}}, "superlattice_before_relaxing": {"cell_A": [[6.364, 0.0, 0.0], [-3.182, 5.511, 0.0], [0.0, 0.0, 31.003]], "symbols": ["Al", "N", "Ga", "N", "Ga", "N", "Ga", "N", "Ga", "N", "Al", "N", "Ga", "N", "Ga", "N", "Ga", "N", "Ga", "N", "Ga", "N", "Ga", "N", "Ga", "N", "Ga", "N", "In", "N", "Ga", "N", "Al", "N", "Ga", "N", "Ga", "N", "Al", "N", "Ga", "N", "Ga", "N", "Ga", "N", "Ga", "N", "In", "N", "Al", "N", "Al", "N", "Al", "N", "Al", "N", "Al", "N", "Al", "N", "Al", "N", "In", "N", "Al", "N", "Al", "N", "Al", "N", "Al", "N", "In", "N", "Al", "N", "Al", "N", "In", "N", "Al", "N", "Al", "N", "Al", "N", "In", "N", "Al", "N", "Al", "N", "In", "N"], "positions_A": [[0.005, 1.837, 1.309], [0.011, 1.872, 3.201], [1.584, 0.921, 3.892], [1.551, 0.938, 0.661], [-0.008, 1.85, 6.482], [-0.003, 1.843, 8.449], [1.587, 0.919, 9.103], [1.59, 0.919, 5.858], [-1.588, 4.602, 1.311], [-1.556, 4.585, 3.256], [-0.014, 3.659, 3.85], [-0.009, 3.629, 0.699], [-1.581, 4.579, 6.481], [-1.585, 4.589, 8.455], [-0.016, 3.662, 9.159], [-0.094, 3.616, 5.728], [3.173, 1.831, 1.3], [3.171, 1.831, 3.237], [4.781, 0.938, 3.855], [4.81, 0.946, 0.704], [3.191, 1.84, 6.494], [3.187, 1.836, 8.465], [4.779, 0.939, 9.157], [4.775, 1.026, 5.788], [1.588, 4.591, 1.307], [1.557, 4.573, 3.276], [3.197, 3.668, 3.866], [3.19, 3.672, 0.682], [1.578, 4.589, 6.516], [1.587, 4.594, 8.631], [3.199, 3.668, 9.145], [3.274, 3.621, 5.799], [0.005, 1.837, 11.717], [0.011, 1.872, 13.609], [1.584, 0.921, 14.3], [1.551, 0.938, 11.069], [-1.588, 4.602, 11.719], [-1.556, 4.585, 13.664], [-0.014, 3.659, 14.258], [-0.009, 3.629, 11.107], [3.173, 1.831, 11.708], [3.171, 1.831, 13.645], [4.781, 0.938, 14.263], [4.81, 0.946, 11.112], [1.588, 4.591, 11.715], [1.557, 4.573, 13.684], [3.197, 3.668, 14.274], [3.19, 3.672, 11.09], [-0.0, 1.834, 16.918], [-0.0, 1.836, 19.073], [1.603, 0.891, 19.549], [1.574, 0.777, 16.078], [0.0, 1.843, 22.001], [-0.0, 1.852, 23.917], [1.583, 0.904, 24.488], [1.594, 0.895, 21.459], [-1.572, 4.61, 16.81], [-1.461, 4.681, 18.743], [-0.0, 3.717, 19.478], [0.0, 3.8, 16.169], [-1.576, 4.587, 22.07], [-1.58, 4.581, 23.943], [0.0, 3.685, 24.534], [0.0, 3.694, 21.403], [3.182, 1.816, 16.863], [3.182, 1.692, 18.995], [4.761, 0.891, 19.549], [4.79, 0.777, 16.078], [3.182, 1.82, 22.064], [3.182, 1.837, 23.966], [4.781, 0.904, 24.488], [4.77, 0.895, 21.459], [1.572, 4.61, 16.81], [1.461, 4.681, 18.743], [3.182, 3.719, 19.489], [3.182, 3.816, 16.201], [1.576, 4.587, 22.07], [1.58, 4.581, 23.943], [3.182, 3.694, 24.527], [3.182, 3.674, 21.616], [-0.0, 1.834, 27.179], [-0.0, 1.836, 29.334], [1.603, 0.891, 29.809], [1.574, 0.777, 26.339], [-1.572, 4.61, 27.071], [-1.461, 4.681, 29.004], [-0.0, 3.717, 29.739], [0.0, 3.8, 26.43], [3.182, 1.816, 27.124], [3.182, 1.692, 29.256], [4.761, 0.891, 29.809], [4.79, 0.777, 26.339], [1.572, 4.61, 27.071], [1.461, 4.681, 29.004], [3.182, 3.719, 29.75], [3.182, 3.816, 26.462]]}, "superlattice_after_relaxing": {"cell_A": [[6.364, 0.0, 0.0], [-3.182, 5.511, 0.0], [0.0, 0.0, 31.003]], "symbols": ["Al", "N", "Ga", "N", "Ga", "N", "Ga", "N", "Ga", "N", "Al", "N", "Ga", "N", "Ga", "N", "Ga", "N", "Ga", "N", "Ga", "N", "Ga", "N", "Ga", "N", "Ga", "N", "In", "N", "Ga", "N", "Al", "N", "Ga", "N", "Ga", "N", "Al", "N", "Ga", "N", "Ga", "N", "Ga", "N", "Ga", "N", "In", "N", "Al", "N", "Al", "N", "Al", "N", "Al", "N", "Al", "N", "Al", "N", "Al", "N", "In", "N", "Al", "N", "Al", "N", "Al", "N", "Al", "N", "In", "N", "Al", "N", "Al", "N", "In", "N", "Al", "N", "Al", "N", "Al", "N", "In", "N", "Al", "N", "Al", "N", "In", "N"], "positions_A": [[0.0, 1.837, 1.263], [0.006, 1.879, 3.179], [1.577, 0.925, 3.891], [1.551, 0.911, 0.666], [-0.004, 1.846, 6.493], [0.001, 1.843, 8.455], [1.592, 0.923, 9.102], [1.588, 0.921, 5.858], [-1.567, 4.596, 1.352], [-1.545, 4.583, 3.288], [-0.016, 3.651, 3.874], [-0.0, 3.65, 0.63], [-1.582, 4.581, 6.474], [-1.582, 4.596, 8.449], [-0.013, 3.666, 9.14], [-0.093, 3.609, 5.746], [3.175, 1.8, 1.315], [3.173, 1.817, 3.253], [4.786, 0.943, 3.866], [4.807, 0.908, 0.678], [3.192, 1.839, 6.489], [3.188, 1.838, 8.461], [4.78, 0.944, 9.149], [4.781, 1.031, 5.798], [1.563, 4.59, 1.37], [1.545, 4.573, 3.323], [3.198, 3.66, 3.863], [3.178, 3.676, 0.849], [1.582, 4.59, 6.505], [1.59, 4.601, 8.623], [3.203, 3.671, 9.123], [3.276, 3.618, 5.8], [0.005, 1.85, 11.703], [0.005, 1.897, 13.601], [1.581, 0.912, 14.22], [1.557, 0.944, 11.076], [-1.586, 4.594, 11.692], [-1.557, 4.569, 13.634], [0.004, 3.692, 14.248], [-0.006, 3.632, 11.083], [3.182, 1.849, 11.703], [3.182, 1.861, 13.655], [4.788, 0.911, 14.211], [4.812, 0.954, 11.106], [1.592, 4.589, 11.674], [1.561, 4.567, 13.624], [3.183, 3.709, 14.287], [3.195, 3.675, 11.064], [-0.0, 1.846, 16.935], [-0.001, 1.835, 19.086], [1.602, 0.89, 19.564], [1.574, 0.775, 16.126], [-0.001, 1.841, 22.011], [-0.002, 1.851, 23.917], [1.583, 0.902, 24.486], [1.591, 0.893, 21.465], [-1.562, 4.607, 16.84], [-1.456, 4.677, 18.761], [-0.001, 3.713, 19.502], [0.001, 3.805, 16.153], [-1.579, 4.585, 22.077], [-1.582, 4.58, 23.941], [-0.002, 3.686, 24.532], [-0.001, 3.692, 21.414], [3.184, 1.814, 16.893], [3.181, 1.691, 19.016], [4.76, 0.89, 19.564], [4.792, 0.774, 16.119], [3.18, 1.818, 22.069], [3.18, 1.837, 23.961], [4.778, 0.902, 24.485], [4.77, 0.893, 21.466], [1.563, 4.608, 16.839], [1.454, 4.678, 18.761], [3.18, 3.72, 19.501], [3.183, 3.822, 16.271], [1.576, 4.585, 22.077], [1.578, 4.58, 23.941], [3.18, 3.693, 24.527], [3.18, 3.673, 21.62], [-0.002, 1.834, 27.157], [-0.004, 1.836, 29.297], [1.595, 0.891, 29.776], [1.575, 0.774, 26.329], [-1.575, 4.609, 27.061], [-1.465, 4.676, 28.986], [-0.002, 3.712, 29.715], [-0.002, 3.802, 26.418], [3.181, 1.816, 27.114], [3.18, 1.691, 29.238], [4.764, 0.889, 29.782], [4.786, 0.774, 26.328], [1.57, 4.609, 27.061], [1.459, 4.678, 28.985], [3.178, 3.719, 29.739], [3.18, 3.816, 26.45]]}, "run_times": ["r²SCAN+rVV10 relaxation of the 32-atom cell in our DFT code (32 atoms): 11 s on 16 vCPUs (AMD EPYC).", "HSE06 levels of the 32-atom cell in our DFT code (32 atoms): 21 s on 16 vCPUs (AMD EPYC).", "r²SCAN+rVV10 relaxation of a random cell of 256 atoms in our DFT code, 12 runs (256 atoms): 112 to 418 s each on 32 vCPUs (AMD EPYC, Intel Xeon).", "HSE06 levels of a random cell of 256 atoms in our DFT code, 12 runs (256 atoms): 11 to 21 s each on one H200."]}